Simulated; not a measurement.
{"formula": "LaSe", "space_group": "Fm-3m", "property": "relaxed structure and ground state", "method": {"name": "vdW-DF-cx", "program": "VASP 6.6.1", "in_general": "The crystal is relaxed with density functional theory in VASP, a plane-wave PAW code, using vdW-DF-cx, a nonlocal van der Waals functional, with spin. DFT starts from a learned potential's guess (PET-MAD or PET-OMat) where that lies near the starting structure, and from the starting structure too where the guess goes far. A few collinear magnetic orders are tried wherever a moment survives, and the relaxation keeps the starting symmetry unless such an order lowers it. All this is at 0 K, for perfectly ordered crystals, without zero-point energy, spin–orbit coupling or a Hubbard U. VASP gives the energies, forces and stresses, and our own optimiser moves the atoms and the cell, with the stress corrected for the finite cutoff."}, "values": {"volume_Å3_per_atom": 27.49, "density_g_per_cm3": 6.58, "formation_energy_eV_per_atom": -2.038, "band_gap_eV": 0.0, "magnetic_order": "none"}, "structure": {"cell": {"a": 6.036}, "sites": [["La", "4a", 0, 0, 0], ["Se", "4b", 0.5, 0.5, 0.5]], "relaxed_in": "vdW-DF-cx", "starting_structure": "a measured one from the Crystallography Open Database", "before_relaxation": {"space_group": "Fm-3m", "cell": {"a": 6.044}, "sites": [["La", "4a", 0, 0, 0], ["Se", "4b", 0.5, 0.5, 0.5]]}}, "measured": ["Measured at an unlisted temperature: a = 6.044 Å (Inorganic Materials (USSR) 5, 217, 1969; COD 1539378). The relaxed volume is 0.4% smaller."], "notes_on_the_results": {"notes": ["Relaxed LaSe: space group Fm-3m, 2 atoms in the primitive cell, 27.49 Å³ per atom, 6.58 g/cm³", "Neighbours: La has 6 Se at 3.02 Å [LaSe₆ octahedron]. Se has 6 La at 3.02 Å.", "Formation energy: −2.038 eV per atom, from double hcp La (space group P6_3/mmc) and trigonal Se (space group P3_121).", "Magnetism: no moments. No lower state came from starting with parallel spins.", "Band gap (vdW-DF-cx): none, so it is a metal. The density of states at the Fermi level, averaged over about 0.1 eV, is 0.64 per eV per atom."]}, "run_times": {"this_calculation": ["VASP, vdW-DF-cx single point, 3 runs (2 atoms, light settings): from 14 s (9×9×9 k-mesh) to 21 s (5×5×5 k-mesh, spin-polarised) on 16 vCPUs, summing to 51 s.", "The learned potential PET-OMat, finite-difference Hessian to precondition DFT's relaxation, 2 runs (2 atoms): 10 to 11 s each on 4 vCPUs (AMD EPYC).", "VASP, vdW-DF-cx relaxation, 2 runs (2 atoms, 3 steps): 27 s (2,000 k-points) and 47 s (9×9×9 k-mesh) on 16 vCPUs (AMD EPYC).", "VASP, vdW-DF-cx single point with band energies (2 atoms, 9×9×9 k-mesh, bands at 72 k-points): 12 s on 16 vCPUs (AMD EPYC).", "Together these used 38 vCPU-minutes."]}}